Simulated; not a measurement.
{"series": "Selective deposition: a molecule's loss from a layer of AcOH [acetic acid] on amorphous TiO₂ with 4.1 OH per nm², by each co-reactant", "what_changes": "the co-reactant", "about": "These values are gathered from the members' own records, and the series may have further members that aren't given here. A pair of members is compared in the methods that have both. The methods disagree on it if two put it in opposite orders, each by more than any stated margin, and it's otherwise too close to tell if one is within that margin. Signs are counted likewise. A percentage is null where the mean size is within the margin. Agreement between methods doesn't show that they're right.", "quantities": [{"quantity": "the energy of the fastest reaction's top, from the reactants, in eV", "methods_and_checks": ["Each member is the first loss from one small, full layer, of a molecule from its better-held half (or of the nearest pairs, for a disulfide). A molecule's going back as it came is left out of the losses by heat. Which sorts were searched depends on what lies near those molecules, such as a proton of the face's, so a difference between members may be their packings' doing. A lower path, or another reaction altogether, may exist. Plane-wave PAW DFT on slabs in the DFT code. Learned potentials proposed the structures, r²SCAN+rVV10 converged them, and any other method is a single point on those. Energies have no zero-point terms. The fastest of the searched reactions is taken for each member, by transition-state theory at 250 °C and 10 Pa, so its sort can change along the series. No rate can exceed the gas's collisions with a site. A star marks what is bound to the surface, and an amorphous face is one small patch, whose sites may not be typical. A product can fall back until its by-product leaves, or until a further step uses it up, which is assumed to take a second. An H atom that splits off an arriving molecule on a metal is assumed not to return. This method's transition states missed our check against measurements: r²SCAN+rVV10 put 18 of 19, mostly of small molecules on silicon and metals, lower against the gas than experiments do, and was off by 0.38 eV on average (76% of their mean size, or 3.7 decades in a rate at 250 °C), and rev-vdW-DF2 by 0.30 eV (59%). A second check judged r²SCAN+rVV10's mean errors by pass marks that we fixed beforehand. Its measurements are mostly of small molecules, and its desorptions mostly of weakly bound ones, near 200 K. The 55 free-energy barriers to desorption from metals were 22% off, mostly too high, which passes, but is no better than guessing one value for all (rev-vdW-DF2 was 30% off, mostly too low, and misses). Without Au and Ag r²SCAN+rVV10's error is 32%, which would miss. The 31 on bare oxides and graphite were 18% off, which passes (rev-vdW-DF2 was 29% off, and misses). The 20 prefactors of desorption were 1.5 decades off, mostly too high, which only just passes, but is no better than guessing one value for all. The 16 free-energy barriers to a first reaction on metals were 26% off, mostly too low, which misses (rev-vdW-DF2 was 26% off, mostly too low, and misses). The 14 free-energy barriers to a layer's decomposition on metals were 51% off, mostly too high, which misses, and is no better than guessing one value for all (rev-vdW-DF2 was 50% off, and misses). The worst was four times too high, in a perfect layer that left its fragments no free site, and 3 more layers gave no value. The 10 chances that a precursor reacts at a collision were 4.2 decades off, too high in 8, which misses, and is no better than guessing one value for all (rev-vdW-DF2 was 4.0 decades off, too high in 8, and misses). About half of those references are our estimates from the dose that saturates a face, whereas the calculation is for its best site. The 12 chances that H₂ or CH₄ reacts at a collision with a metal were 1.6 decades off, too high in 12, which passes (rev-vdW-DF2 was 1.0 decades off, too high in 10, and passes). The 43 full layers' densities were 27% off, which misses. On metals the outcome was right for 42 of 43 molecules that react on heating, and 18 of 27 that leave whole, which misses. Another 5 of its slowest cases hadn't ended. No rate was checked for a precursor of Mo, Ru or Hf, on a native oxide, or for any precursor on a layer. These are calculated steps on ideal slabs, and no forecast of whether or where a film grows, even where the methods agree. A rule that we built on such steps called 22 of 50 published cases of selective deposition rightly (44%), where always saying “no selectivity” gets 25."], "members": [{"member": "H₂ [hydrogen]", "note": "C₂H₃O₂* + H₂ → AcOH + H*. A stretch of its way has no located saddle, and a higher one may lie there. In r²SCAN+rVV10 its products lie 0.62 eV above that top, which can matter more to its rate. The layer is crowded, in that its weakest molecule gains 0.6 eV less than a lone one in r²SCAN+rVV10. Any one molecule's loss can relieve that, so a fast loss may only thin the layer.", "r²SCAN+rVV10": 1.67, "rev-vdW-DF2": 1.59, "optB88-vdW": 1.63, "HSE06-D3(BJ)": 1.55, "ωB97M-V": 1.86}, {"member": "H₂O [water]", "note": "C₂H₃O₂* + H₂O → AcOH + OH*. In r²SCAN+rVV10 its products lie 1.29 eV above that top, which can matter more to its rate. The face has rearranged under the bound molecule, in that 2 of its Ti–O bonds parted. The binding includes that, and no barrier to it was searched for. The layer is crowded, in that its weakest molecule gains 0.6 eV less than a lone one in r²SCAN+rVV10. Any one molecule's loss can relieve that, so a fast loss may only thin the layer. ", "r²SCAN+rVV10": -0.72, "rev-vdW-DF2": -0.67, "optB88-vdW": -0.68, "HSE06-D3(BJ)": -0.64, "ωB97M-V": -0.53}], "agreement": {"margin": 0.03, "all methods": {"on_each_member's_sign": {"agree": 2, "disagree": 0}, "on_each_pair's_order": {"agree": 1, "disagree": 0}}, "rev-vdW-DF2 against r²SCAN+rVV10": {"on_each_member's_sign": {"agree": 2, "disagree": 0}, "on_each_pair's_order": {"agree": 1, "disagree": 0}, "mean_difference": -0.015, "mean_absolute_difference_as_percent_of_the_mean_size": 5.4, "mean_absolute_difference_in_changes_between_members_as_percent_of_their_mean_size": 5.4}, "optB88-vdW against r²SCAN+rVV10": {"on_each_member's_sign": {"agree": 2, "disagree": 0}, "on_each_pair's_order": {"agree": 1, "disagree": 0}, "mean_difference": 0.0, "mean_absolute_difference_as_percent_of_the_mean_size": 3.3, "mean_absolute_difference_in_changes_between_members_as_percent_of_their_mean_size": 3.3}, "HSE06-D3(BJ) against r²SCAN+rVV10": {"on_each_member's_sign": {"agree": 2, "disagree": 0}, "on_each_pair's_order": {"agree": 1, "disagree": 0}, "mean_difference": -0.02, "mean_absolute_difference_as_percent_of_the_mean_size": 8.4, "mean_absolute_difference_in_changes_between_members_as_percent_of_their_mean_size": 8.4}, "ωB97M-V against r²SCAN+rVV10": {"on_each_member's_sign": {"agree": 2, "disagree": 0}, "on_each_pair's_order": {"agree": 1, "disagree": 0}, "mean_difference": 0.19, "mean_absolute_difference_as_percent_of_the_mean_size": 15.9, "mean_absolute_difference_in_changes_between_members_as_percent_of_their_mean_size": 0.0}}}, {"quantity": "the fastest reaction's barrier from the bound molecule, in eV", "methods_and_checks": ["Each member is the first loss from one small, full layer, of a molecule from its better-held half (or of the nearest pairs, for a disulfide). A molecule's going back as it came is left out of the losses by heat. Which sorts were searched depends on what lies near those molecules, such as a proton of the face's, so a difference between members may be their packings' doing. A lower path, or another reaction altogether, may exist. Plane-wave PAW DFT on slabs in the DFT code. Learned potentials proposed the structures, r²SCAN+rVV10 converged them, and any other method is a single point on those. Energies have no zero-point terms. The fastest of the searched reactions is taken for each member, by transition-state theory at 250 °C and 10 Pa, so its sort can change along the series. No rate can exceed the gas's collisions with a site. A star marks what is bound to the surface, and an amorphous face is one small patch, whose sites may not be typical. A product can fall back until its by-product leaves, or until a further step uses it up, which is assumed to take a second. An H atom that splits off an arriving molecule on a metal is assumed not to return. This method's transition states missed our check against measurements: r²SCAN+rVV10 put 18 of 19, mostly of small molecules on silicon and metals, lower against the gas than experiments do, and was off by 0.38 eV on average (76% of their mean size, or 3.7 decades in a rate at 250 °C), and rev-vdW-DF2 by 0.30 eV (59%). A second check judged r²SCAN+rVV10's mean errors by pass marks that we fixed beforehand. Its measurements are mostly of small molecules, and its desorptions mostly of weakly bound ones, near 200 K. The 55 free-energy barriers to desorption from metals were 22% off, mostly too high, which passes, but is no better than guessing one value for all (rev-vdW-DF2 was 30% off, mostly too low, and misses). Without Au and Ag r²SCAN+rVV10's error is 32%, which would miss. The 31 on bare oxides and graphite were 18% off, which passes (rev-vdW-DF2 was 29% off, and misses). The 20 prefactors of desorption were 1.5 decades off, mostly too high, which only just passes, but is no better than guessing one value for all. The 16 free-energy barriers to a first reaction on metals were 26% off, mostly too low, which misses (rev-vdW-DF2 was 26% off, mostly too low, and misses). The 14 free-energy barriers to a layer's decomposition on metals were 51% off, mostly too high, which misses, and is no better than guessing one value for all (rev-vdW-DF2 was 50% off, and misses). The worst was four times too high, in a perfect layer that left its fragments no free site, and 3 more layers gave no value. The 10 chances that a precursor reacts at a collision were 4.2 decades off, too high in 8, which misses, and is no better than guessing one value for all (rev-vdW-DF2 was 4.0 decades off, too high in 8, and misses). About half of those references are our estimates from the dose that saturates a face, whereas the calculation is for its best site. The 12 chances that H₂ or CH₄ reacts at a collision with a metal were 1.6 decades off, too high in 12, which passes (rev-vdW-DF2 was 1.0 decades off, too high in 10, and passes). The 43 full layers' densities were 27% off, which misses. On metals the outcome was right for 42 of 43 molecules that react on heating, and 18 of 27 that leave whole, which misses. Another 5 of its slowest cases hadn't ended. No rate was checked for a precursor of Mo, Ru or Hf, on a native oxide, or for any precursor on a layer. These are calculated steps on ideal slabs, and no forecast of whether or where a film grows, even where the methods agree. A rule that we built on such steps called 22 of 50 published cases of selective deposition rightly (44%), where always saying “no selectivity” gets 25."], "members": [{"member": "H₂ [hydrogen]", "note": "C₂H₃O₂* + H₂ → AcOH + H*. A stretch of its way has no located saddle, and a higher one may lie there. In r²SCAN+rVV10 its products lie 0.62 eV above that top, which can matter more to its rate. The layer is crowded, in that its weakest molecule gains 0.6 eV less than a lone one in r²SCAN+rVV10. Any one molecule's loss can relieve that, so a fast loss may only thin the layer.", "r²SCAN+rVV10": 1.75, "rev-vdW-DF2": 1.67, "optB88-vdW": 1.74, "HSE06-D3(BJ)": 1.64, "ωB97M-V": 1.95}, {"member": "H₂O [water]", "note": "C₂H₃O₂* + H₂O → AcOH + OH*. In r²SCAN+rVV10 its products lie 1.29 eV above that top, which can matter more to its rate. The face has rearranged under the bound molecule, in that 2 of its Ti–O bonds parted. The binding includes that, and no barrier to it was searched for. The layer is crowded, in that its weakest molecule gains 0.6 eV less than a lone one in r²SCAN+rVV10. Any one molecule's loss can relieve that, so a fast loss may only thin the layer. ", "r²SCAN+rVV10": 0.0, "rev-vdW-DF2": 0.01, "optB88-vdW": 0.01, "HSE06-D3(BJ)": 0.02, "ωB97M-V": 0.02}], "agreement": {"margin": 0.03, "all methods": {"on_each_member's_sign": {"agree": 1, "disagree": 0, "too_close_to_tell": 1}, "on_each_pair's_order": {"agree": 1, "disagree": 0}}, "rev-vdW-DF2 against r²SCAN+rVV10": {"on_each_member's_sign": {"agree": 1, "disagree": 0, "too_close_to_tell": 1}, "on_each_pair's_order": {"agree": 1, "disagree": 0}, "mean_difference": -0.035, "mean_absolute_difference_as_percent_of_the_mean_size": 5.1, "mean_absolute_difference_in_changes_between_members_as_percent_of_their_mean_size": 5.1}, "optB88-vdW against r²SCAN+rVV10": {"on_each_member's_sign": {"agree": 1, "disagree": 0, "too_close_to_tell": 1}, "on_each_pair's_order": {"agree": 1, "disagree": 0}, "mean_difference": 0.0, "mean_absolute_difference_as_percent_of_the_mean_size": 1.1, "mean_absolute_difference_in_changes_between_members_as_percent_of_their_mean_size": 1.1}, "HSE06-D3(BJ) against r²SCAN+rVV10": {"on_each_member's_sign": {"agree": 1, "disagree": 0, "too_close_to_tell": 1}, "on_each_pair's_order": {"agree": 1, "disagree": 0}, "mean_difference": -0.045, "mean_absolute_difference_as_percent_of_the_mean_size": 7.4, "mean_absolute_difference_in_changes_between_members_as_percent_of_their_mean_size": 7.4}, "ωB97M-V against r²SCAN+rVV10": {"on_each_member's_sign": {"agree": 1, "disagree": 0, "too_close_to_tell": 1}, "on_each_pair's_order": {"agree": 1, "disagree": 0}, "mean_difference": 0.11, "mean_absolute_difference_as_percent_of_the_mean_size": 12.6, "mean_absolute_difference_in_changes_between_members_as_percent_of_their_mean_size": 10.3}}}, {"quantity": "the fastest reaction's effective free-energy barrier G at 250 °C and 10 Pa, in eV, such that its rate for a site is (kT/h) exp(−G/kT)", "methods_and_checks": ["Each member is the first loss from one small, full layer, of a molecule from its better-held half (or of the nearest pairs, for a disulfide). A molecule's going back as it came is left out of the losses by heat. Which sorts were searched depends on what lies near those molecules, such as a proton of the face's, so a difference between members may be their packings' doing. A lower path, or another reaction altogether, may exist. Plane-wave PAW DFT on slabs in the DFT code. Learned potentials proposed the structures, r²SCAN+rVV10 converged them, and any other method is a single point on those. Energies have no zero-point terms. The fastest of the searched reactions is taken for each member, by transition-state theory at 250 °C and 10 Pa, so its sort can change along the series. No rate can exceed the gas's collisions with a site. A star marks what is bound to the surface, and an amorphous face is one small patch, whose sites may not be typical. A product can fall back until its by-product leaves, or until a further step uses it up, which is assumed to take a second. An H atom that splits off an arriving molecule on a metal is assumed not to return. This method's transition states missed our check against measurements: r²SCAN+rVV10 put 18 of 19, mostly of small molecules on silicon and metals, lower against the gas than experiments do, and was off by 0.38 eV on average (76% of their mean size, or 3.7 decades in a rate at 250 °C), and rev-vdW-DF2 by 0.30 eV (59%). A second check judged r²SCAN+rVV10's mean errors by pass marks that we fixed beforehand. Its measurements are mostly of small molecules, and its desorptions mostly of weakly bound ones, near 200 K. The 55 free-energy barriers to desorption from metals were 22% off, mostly too high, which passes, but is no better than guessing one value for all (rev-vdW-DF2 was 30% off, mostly too low, and misses). Without Au and Ag r²SCAN+rVV10's error is 32%, which would miss. The 31 on bare oxides and graphite were 18% off, which passes (rev-vdW-DF2 was 29% off, and misses). The 20 prefactors of desorption were 1.5 decades off, mostly too high, which only just passes, but is no better than guessing one value for all. The 16 free-energy barriers to a first reaction on metals were 26% off, mostly too low, which misses (rev-vdW-DF2 was 26% off, mostly too low, and misses). The 14 free-energy barriers to a layer's decomposition on metals were 51% off, mostly too high, which misses, and is no better than guessing one value for all (rev-vdW-DF2 was 50% off, and misses). The worst was four times too high, in a perfect layer that left its fragments no free site, and 3 more layers gave no value. The 10 chances that a precursor reacts at a collision were 4.2 decades off, too high in 8, which misses, and is no better than guessing one value for all (rev-vdW-DF2 was 4.0 decades off, too high in 8, and misses). About half of those references are our estimates from the dose that saturates a face, whereas the calculation is for its best site. The 12 chances that H₂ or CH₄ reacts at a collision with a metal were 1.6 decades off, too high in 12, which passes (rev-vdW-DF2 was 1.0 decades off, too high in 10, and passes). The 43 full layers' densities were 27% off, which misses. On metals the outcome was right for 42 of 43 molecules that react on heating, and 18 of 27 that leave whole, which misses. Another 5 of its slowest cases hadn't ended. No rate was checked for a precursor of Mo, Ru or Hf, on a native oxide, or for any precursor on a layer. These are calculated steps on ideal slabs, and no forecast of whether or where a film grows, even where the methods agree. A rule that we built on such steps called 22 of 50 published cases of selective deposition rightly (44%), where always saying “no selectivity” gets 25."], "members": [{"member": "H₂ [hydrogen]", "note": "C₂H₃O₂* + H₂ → AcOH + H*. A stretch of its way has no located saddle, and a higher one may lie there. In r²SCAN+rVV10 its products lie 0.62 eV above that top, which can matter more to its rate. In r²SCAN+rVV10 that rate is 10^-14.8 s⁻¹. The layer is crowded, in that its weakest molecule gains 0.6 eV less than a lone one in r²SCAN+rVV10. Any one molecule's loss can relieve that, so a fast loss may only thin the layer.", "r²SCAN+rVV10": 2.89, "rev-vdW-DF2": 2.78, "optB88-vdW": 2.98, "HSE06-D3(BJ)": 2.68, "ωB97M-V": 2.87}, {"member": "H₂O [water]", "note": "C₂H₃O₂* + H₂O → AcOH + OH*. In r²SCAN+rVV10 its products lie 1.29 eV above that top, which can matter more to its rate. In r²SCAN+rVV10 that rate is 10^0.9 s⁻¹. The face has rearranged under the bound molecule, in that 2 of its Ti–O bonds parted. The binding includes that, and no barrier to it was searched for. The layer is crowded, in that its weakest molecule gains 0.6 eV less than a lone one in r²SCAN+rVV10. Any one molecule's loss can relieve that, so a fast loss may only thin the layer. ", "r²SCAN+rVV10": 1.26, "rev-vdW-DF2": 1.14, "optB88-vdW": 1.24, "HSE06-D3(BJ)": 1.22, "ωB97M-V": 1.34}], "agreement": {"margin": 0.05, "all methods": {"on_each_member's_sign": {"agree": 2, "disagree": 0}, "on_each_pair's_order": {"agree": 1, "disagree": 0}}, "rev-vdW-DF2 against r²SCAN+rVV10": {"on_each_member's_sign": {"agree": 2, "disagree": 0}, "on_each_pair's_order": {"agree": 1, "disagree": 0}, "mean_difference": -0.115, "mean_absolute_difference_as_percent_of_the_mean_size": 5.5, "mean_absolute_difference_in_changes_between_members_as_percent_of_their_mean_size": 0.6}, "optB88-vdW against r²SCAN+rVV10": {"on_each_member's_sign": {"agree": 2, "disagree": 0}, "on_each_pair's_order": {"agree": 1, "disagree": 0}, "mean_difference": 0.035, "mean_absolute_difference_as_percent_of_the_mean_size": 2.7, "mean_absolute_difference_in_changes_between_members_as_percent_of_their_mean_size": 6.7}, "HSE06-D3(BJ) against r²SCAN+rVV10": {"on_each_member's_sign": {"agree": 2, "disagree": 0}, "on_each_pair's_order": {"agree": 1, "disagree": 0}, "mean_difference": -0.125, "mean_absolute_difference_as_percent_of_the_mean_size": 6.0, "mean_absolute_difference_in_changes_between_members_as_percent_of_their_mean_size": 10.4}, "ωB97M-V against r²SCAN+rVV10": {"on_each_member's_sign": {"agree": 2, "disagree": 0}, "on_each_pair's_order": {"agree": 1, "disagree": 0}, "mean_difference": 0.03, "mean_absolute_difference_as_percent_of_the_mean_size": 2.4, "mean_absolute_difference_in_changes_between_members_as_percent_of_their_mean_size": 6.1}}}]}